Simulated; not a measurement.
{"material": "Cmce P(010) on R-3c InF₃(0001)", "family": "junctions of semiconductors and insulators", "design": {"substrate": "InF3", "film": "P", "fit": 1}, "method": "One abrupt interface between two stoichiometric slabs in vacuum, at 0 K, with the film strained to the substrate. Indices are on the axes of each space group's standard setting. Each crystal was relaxed beforehand in r²SCAN+rVV10 in VASP. The learned potential PET-MAD ranked its faces and endings, and with D3 chose the arrangement, and but for magnetic metals and some other magnets set the film's thinning and inner displacements and each slab's far face, which DFT holds as they are. r²SCAN+rVV10 in our DFT code (PAW, 480 eV, dipole correction) relaxed up to 6 Å on each side of the interface, and the same atoms of each slab alone, for up to three pairs of endings. The values are those of the pair with the highest work of separation less the cost of its two cuts, which is the potential's less what the bare slabs gain in DFT. Band edges are those of the unstrained bulk crystals in HSE06, plus any spin–orbit shift from r²SCAN in VASP, lined up by the atoms' potentials in each slab's middle, and followed to the interface along any field there.", "check_against_measurements": {"summary": "The valence offsets were compared with published measurements on 103 pairs, whatever face was measured, and the conduction offsets on 40, many of them derived from measured gaps. They were 0.91 and 0.93 eV off (root mean square). Half of the valence offsets were within 0.38 eV, but 19 missed by over 1 eV, and the worst by 3.9 eV. Sorted afterwards, those with a face that is said to be made neutral by a partly filled plane, or with a warning of a field, did no better than predicting no change, and those with a gap of over 6 eV were about 1.2 eV off. The work and the dipole are unchecked. About a fifth of the library was added after this comparison: most of its magnets, ordered alloys and semimetals, every crystal of over 24 atoms, and those with Pr, Nd or a noble gas.", "properties": {"valence offset": {"bar": "missed, with a mean error in a change of 0.92 eV, against a bar of 0.35 and 1.76 for predicting no change", "least_change_taken_as_resolved": "0.95 eV"}, "conduction offset": {"bar": "missed, with a mean error in a change of 0.70 eV, against a bar of 0.35 and 1.42 for predicting no change", "least_change_taken_as_resolved": "0.95 eV"}}}, "known_limit": "Our DFT code often warns that a k-mesh, which is shifted off Γ, lacks the crystal's symmetry. For 107 bulk crystals with that warning, the HSE06 gaps were within 0.1 eV of VASP's. Its effect on the slabs is untested.", "warnings": ["Nothing tests how far the two crystals would react in time, or whether this interface could be grown. Other faces, endings or oxygen contents can give very different values."], "caution": "Some of these results are doubtful; see the notes after them.", "substrate": {"formula": "InF3", "space_group": "R-3c", "lattice_lengths_A": [5.083, 5.083, 14.821], "face": "(0001)", "cells_in_the_ending": 2, "outer_planes_before_relaxing": "In, F₆ at 1.2 Å, In₂ at 2.5 Å", "on_the_relaxed_bare_face": "each element's outermost atom lies at a depth of 0.0 Å for F and 0.8 Å for In", "hse06_gap_eV": 6.44, "r2scan_rvv10_gap_without_spin_orbit_coupling_eV": 5.04, "spin_orbit_coupling_included": true, "bare_ionisation_energy_eV": 11.16, "bare_electron_affinity_eV": 4.72}, "film": {"formula": "P", "space_group": "Cmce", "lattice_lengths_A": [3.287, 10.659, 4.484], "face": "(010)", "cells_in_the_ending": 1, "outer_planes_before_relaxing": "P₂, P₂ at 2.1 Å", "note": "The lattice lengths are the unstrained crystal's, and the bare levels the strained film's.", "hse06_gap_eV": 0.39, "r2scan_rvv10_gap_without_spin_orbit_coupling_eV": 0.01, "spin_orbit_coupling_included": false, "bare_ionisation_energy_eV": 4.7, "bare_electron_affinity_eV": 4.3}, "fit": "6 cells of P(010) on 4 of InF₃(0001), with [001] along [1-100], in 89.5 Å² and 248 atoms; the film is strained by +3.1% and −1.8% in the plane and −0.7% along its normal", "values": {"valence_offset_eV": 5.48, "conduction_offset_eV": -0.56, "work_of_separation_J_per_m2": 0.08, "shortest_distance_across_A": 2.65, "interface_dipole_eV": -0.98, "alignment": "straddling (type I), with the lower conduction edge in P and the higher valence edge in P"}, "standard_errors": {}, "definitions": {"valence_offset_eV": "The film's valence edge less the substrate's.", "conduction_offset_eV": "The film's conduction edge less the substrate's.", "work_of_separation_J_per_m2": "The energy to part the interface into two relaxed slabs, with the film still strained.", "shortest_distance_across_A": "The shortest distance between an atom of the substrate and one of the film.", "interface_dipole_eV": "How far joining raises the film's levels against the substrate's, from where a common vacuum level puts them."}, "search": ["the learned potential PET-MAD, with D3's dispersion, relaxed 32 placings, and has a work of separation of 0.20 J/m² for this one", "InF₃(0001) is made neutral by a partly filled outer plane, and ends, before relaxing and in 2 cells of its face, in In, F₆ at 1.2 Å, In₂ at 2.5 Å", "P ends, before relaxing and in one cell of its face, in P₂, P₂ at 2.1 Å"], "other_endings": [], "bonding": "shortest distance across 2.65 Å (P–In, the film's atom first); contacts within 1.17 times their covalent radii and 0.7 Å of both atoms' shortest: P–In 1.1 per nm² at 2.65 Å", "structure": {"cell_A": [[-7.624, -4.402, 0.0], [5.083, -8.804, 0.0], [0.0, 0.0, 57.6]], "symbols": "In F F F F F F In In F F F F F F In In F F F F F F In In F F F F F F In In F F F F F F In In F F F F F F In In F F F F F F In In F F F F F F In In F F F F F F In In F F F F F F In In F F F F F F In In F F F F F F In In F F F F F F In In F F F F F F In In F F F F F F In In F F F F F F In P P P P P P P P P P P P P P P P P P P P P P P P P P P P P P P P P P P P P P P P P P P P P P P P P P P P P P P P P P P P P P P P P P P P P P P P P P P P P P P P P P P P P P P P P P P P P P P P P P P P P P P P P P P P P P P P P P P P P P P P", "substrate_atoms": 128, "positions_from_the_learned_potential_A": [[0.18, -11.48, 8.11], [-2.79, -2.62, 7.34], [0.46, -3.31, 7.2], [-1.81, -5.17, 7.52], [-4.33, -6.94, 7.36], [-5.03, -4.46, 7.1], [-0.25, -0.82, 7.21], [2.84, -9.58, 8.05], [-6.12, -6.06, 7.95], [-0.73, -4.43, 9.75], [-3.57, -3.01, 9.72], [-0.91, -1.38, 9.6], [-6.06, -4.49, 9.45], [1.66, -2.93, 9.61], [-3.33, -5.94, 9.64], [-2.52, -4.42, 10.82], [5.07, -8.78, 10.87], [0.87, -4.37, 12.07], [0.81, -1.47, 12.07], [-1.67, -2.97, 12.07], [-4.21, -4.37, 12.07], [-1.74, -5.87, 12.07], [-4.21, -7.37, 12.07], [0.0, -2.93, 13.31], [-5.08, -2.93, 13.31], [-0.87, -1.5, 14.54], [-0.81, -4.4, 14.54], [-5.95, -7.3, 14.54], [-3.41, -5.9, 14.54], [-5.89, -4.4, 14.54], [-3.41, -2.9, 14.54], [-2.54, -1.47, 15.78], [-5.08, -5.87, 15.78], [-6.76, -5.83, 17.01], [-4.28, -7.34, 17.01], [0.87, -4.44, 17.01], [-1.67, -5.83, 17.01], [-1.74, -2.93, 17.01], [-4.21, -4.44, 17.01], [-7.62, -4.4, 18.25], [-2.54, -4.4, 18.25], [1.67, -2.97, 19.48], [-0.81, -1.47, 19.48], [-5.95, -4.37, 19.48], [-3.41, -2.97, 19.48], [-3.35, -5.87, 19.48], [-0.87, -4.37, 19.48], [0.02, -2.95, 20.71], [-0.02, -11.74, 20.72], [-4.24, -7.38, 21.85], [-4.58, -4.53, 21.96], [0.76, -1.61, 22.17], [-1.68, -2.75, 21.95], [0.8, -4.36, 22.07], [-1.42, -5.93, 21.89], [-5.07, -6.14, 23.27], [-2.33, -1.35, 23.32], [-4.88, -4.8, 24.96], [-5.71, -7.43, 24.65], [-3.02, -6.08, 23.95], [-0.73, -4.94, 24.72], [-3.66, -2.95, 23.82], [-1.49, -2.49, 24.85], [-2.75, -4.34, 24.98], [-2.36, -7.07, 8.11], [-0.25, -7.02, 7.34], [3.0, -7.72, 7.2], [0.73, -9.57, 7.52], [-1.79, -11.35, 7.36], [-2.49, -8.86, 7.1], [2.29, -5.23, 7.21], [0.3, -5.18, 8.05], [-3.58, -10.46, 7.95], [1.81, -8.83, 9.75], [-1.03, -7.41, 9.72], [1.64, -5.78, 9.6], [-3.52, -8.89, 9.45], [4.2, -7.34, 9.61], [-0.79, -10.34, 9.64], [0.02, -8.82, 10.82], [2.53, -4.38, 10.87], [3.41, -8.77, 12.07], [3.35, -5.87, 12.07], [0.87, -7.37, 12.07], [-1.67, -8.77, 12.07], [0.81, -10.27, 12.07], [-1.67, -11.77, 12.07], [2.54, -7.34, 13.31], [-2.54, -7.34, 13.31], [1.67, -5.9, 14.54], [1.74, -8.8, 14.54], [-3.41, -11.7, 14.54], [-0.87, -10.31, 14.54], [-3.35, -8.8, 14.54], [-0.87, -7.3, 14.54], [0.0, -5.87, 15.78], [-2.54, -10.27, 15.78], [-4.21, -10.23, 17.01], [-1.74, -11.74, 17.01], [3.41, -8.84, 17.01], [0.87, -10.23, 17.01], [0.81, -7.34, 17.01], [-1.67, -8.84, 17.01], [-5.08, -8.8, 18.25], [0.0, -8.8, 18.25], [4.21, -7.37, 19.48], [1.74, -5.87, 19.48], [-3.41, -8.77, 19.48], [-0.87, -7.37, 19.48], [-0.81, -10.27, 19.48], [1.67, -8.77, 19.48], [2.53, -7.33, 20.61], [-2.52, -7.31, 20.7], [-1.59, -11.35, 22.22], [-1.52, -8.76, 21.79], [3.45, -5.98, 21.87], [0.95, -7.47, 21.93], [3.44, -8.64, 22.03], [0.82, -10.21, 21.98], [-3.43, -11.21, 23.6], [0.23, -6.0, 23.21], [-2.84, -9.3, 24.05], [3.91, -8.63, 24.47], [-1.41, -11.14, 24.69], [1.18, -9.26, 24.35], [-0.67, -7.6, 24.24], [2.12, -6.34, 24.15], [-0.72, -9.56, 23.49], [0.94, -3.73, 50.49], [-6.28, -5.94, 50.5], [0.29, -4.11, 48.39], [-1.81, -3.37, 48.4], [0.11, -2.26, 45.24], [-5.4, -7.41, 45.24], [-0.53, -2.64, 43.13], [-0.95, -4.83, 43.13], [0.96, -3.73, 39.95], [-6.25, -5.94, 39.95], [0.31, -4.1, 37.84], [-1.79, -3.36, 37.84], [0.11, -2.26, 34.66], [-5.4, -7.41, 34.66], [-0.53, -2.64, 32.54], [-0.95, -4.83, 32.55], [0.84, -3.82, 29.39], [-6.36, -6.02, 29.41], [0.24, -4.2, 27.28], [-1.87, -3.43, 27.39], [-2.87, -5.93, 50.49], [-2.46, -3.74, 50.5], [-3.52, -6.31, 48.39], [-5.62, -5.57, 48.4], [-3.7, -4.46, 45.24], [-1.59, -5.2, 45.24], [-4.35, -4.84, 43.13], [-4.76, -7.03, 43.13], [-2.85, -5.93, 39.95], [-2.44, -3.74, 39.95], [-3.5, -6.3, 37.84], [-5.61, -5.56, 37.84], [-3.7, -4.46, 34.66], [-1.59, -5.2, 34.66], [-4.35, -4.84, 32.54], [-4.76, -7.03, 32.55], [-3.01, -6.06, 29.34], [-2.6, -3.86, 29.42], [-3.68, -6.38, 27.24], [-5.8, -5.65, 27.28], [2.64, -6.66, 50.49], [-4.58, -8.88, 50.5], [1.98, -7.04, 48.39], [-0.12, -6.3, 48.4], [1.81, -5.2, 45.24], [-3.71, -10.34, 45.24], [1.16, -5.57, 43.13], [0.75, -7.77, 43.13], [2.66, -6.66, 39.95], [-4.56, -8.87, 39.95], [2.01, -7.04, 37.84], [-0.1, -6.3, 37.84], [1.81, -5.2, 34.66], [-3.71, -10.34, 34.66], [1.16, -5.57, 32.54], [0.75, -7.77, 32.55], [2.53, -6.74, 29.36], [-4.67, -8.95, 29.31], [1.87, -7.15, 27.27], [-0.23, -6.39, 27.32], [-1.17, -8.87, 50.49], [-0.77, -6.68, 50.5], [-1.83, -9.24, 48.39], [-3.93, -8.5, 48.4], [-2.0, -7.4, 45.24], [0.1, -8.14, 45.24], [-2.65, -7.77, 43.13], [-3.06, -9.97, 43.13], [-1.16, -8.86, 39.95], [-0.74, -6.67, 39.95], [-1.8, -9.24, 37.84], [-3.91, -8.5, 37.84], [-2.0, -7.4, 34.66], [0.1, -8.14, 34.66], [-2.65, -7.77, 32.54], [-3.06, -9.97, 32.55], [-1.31, -8.96, 29.38], [-0.89, -6.77, 29.41], [-1.9, -9.31, 27.26], [-4.04, -8.59, 27.19], [-0.75, -0.8, 50.49], [-2.89, -11.81, 50.5], [-1.4, -1.17, 48.39], [1.58, -9.24, 48.4], [3.5, -8.13, 45.24], [-7.1, -4.47, 45.24], [2.85, -8.51, 43.13], [-2.64, -1.9, 43.13], [-0.73, -0.79, 39.95], [-2.86, -11.81, 39.95], [-1.38, -1.17, 37.84], [1.6, -9.23, 37.84], [3.5, -8.13, 34.66], [-7.1, -4.47, 34.66], [2.85, -8.51, 32.54], [-2.64, -1.9, 32.55], [-0.85, -0.88, 29.42], [-3.0, -11.88, 29.38], [-1.5, -1.22, 27.31], [1.45, -9.34, 27.33], [-4.56, -3.0, 50.49], [0.92, -9.61, 50.5], [-5.22, -3.38, 48.39], [-2.23, -11.44, 48.4], [-0.31, -10.33, 45.24], [-3.29, -2.27, 45.24], [-0.96, -10.71, 43.13], [-6.45, -4.1, 43.13], [-4.54, -3.0, 39.95], [0.95, -9.61, 39.95], [-5.19, -3.37, 37.84], [-2.22, -11.43, 37.84], [-0.31, -10.33, 34.66], [-3.29, -2.27, 34.66], [-0.96, -10.71, 32.54], [-6.45, -4.1, 32.55], [-4.71, -3.09, 29.42], [0.81, -9.7, 29.43], [-5.31, -3.45, 27.32], [-2.34, -11.5, 27.29]], "relaxed_positions_A": [[0.18, -11.48, 8.11], [-2.79, -2.62, 7.34], [0.46, -3.31, 7.2], [-1.81, -5.17, 7.52], [-4.33, -6.94, 7.36], [-5.03, -4.46, 7.1], [-0.25, -0.82, 7.21], [2.84, -9.58, 8.05], [-6.12, -6.06, 7.95], [-0.73, -4.43, 9.75], [-3.57, -3.01, 9.72], [-0.91, -1.38, 9.6], [-6.06, -4.49, 9.45], [1.66, -2.93, 9.61], [-3.33, -5.94, 9.64], [-2.52, -4.42, 10.82], [5.07, -8.78, 10.87], [0.87, -4.37, 12.07], [0.81, -1.47, 12.07], [-1.67, -2.97, 12.07], [-4.21, -4.37, 12.07], [-1.74, -5.87, 12.07], [-4.21, -7.37, 12.07], [0.0, -2.93, 13.31], [-5.08, -2.93, 13.31], [-0.87, -1.5, 14.54], [-0.81, -4.4, 14.54], [-5.95, -7.3, 14.54], [-3.41, -5.9, 14.54], [-5.89, -4.4, 14.54], [-3.41, -2.9, 14.54], [-2.54, -1.47, 15.78], [-5.08, -5.87, 15.78], [-6.76, -5.83, 17.01], [-4.28, -7.34, 17.01], [0.87, -4.44, 17.01], [-1.67, -5.83, 17.01], [-1.74, -2.93, 17.01], [-4.21, -4.44, 17.01], [-7.62, -4.4, 18.25], [-2.54, -4.4, 18.25], [1.67, -2.97, 19.48], [-0.81, -1.47, 19.48], [-5.95, -4.37, 19.48], [-3.41, -2.97, 19.48], [-3.35, -5.87, 19.48], [-0.87, -4.37, 19.48], [0.01, -2.95, 20.73], [-0.02, -11.75, 20.75], [-4.24, -7.36, 21.83], [-4.58, -4.56, 21.93], [0.77, -1.61, 22.16], [-1.69, -2.77, 21.91], [0.83, -4.42, 21.99], [-1.38, -5.95, 21.88], [-5.07, -6.13, 23.3], [-2.32, -1.37, 23.32], [-4.94, -4.81, 24.95], [-5.75, -7.54, 24.51], [-3.03, -6.01, 23.93], [-0.76, -4.94, 24.71], [-3.66, -2.96, 23.82], [-1.45, -2.49, 24.8], [-2.79, -4.32, 25.08], [-2.36, -7.07, 8.11], [-0.25, -7.02, 7.34], [3.0, -7.72, 7.2], [0.73, -9.57, 7.52], [-1.79, -11.35, 7.36], [-2.49, -8.86, 7.1], [2.29, -5.23, 7.21], [0.3, -5.18, 8.05], [-3.58, -10.46, 7.95], [1.81, -8.83, 9.75], [-1.03, -7.41, 9.72], [1.64, -5.78, 9.6], [-3.52, -8.89, 9.45], [4.2, -7.34, 9.61], [-0.79, -10.34, 9.64], [0.02, -8.82, 10.82], [2.53, -4.38, 10.87], [3.41, -8.77, 12.07], [3.35, -5.87, 12.07], [0.87, -7.37, 12.07], [-1.67, -8.77, 12.07], [0.81, -10.27, 12.07], [-1.67, -11.77, 12.07], [2.54, -7.34, 13.31], [-2.54, -7.34, 13.31], [1.67, -5.9, 14.54], [1.74, -8.8, 14.54], [-3.41, -11.7, 14.54], [-0.87, -10.31, 14.54], [-3.35, -8.8, 14.54], [-0.87, -7.3, 14.54], [0.0, -5.87, 15.78], [-2.54, -10.27, 15.78], [-4.21, -10.23, 17.01], [-1.74, -11.74, 17.01], [3.41, -8.84, 17.01], [0.87, -10.23, 17.01], [0.81, -7.34, 17.01], [-1.67, -8.84, 17.01], [-5.08, -8.8, 18.25], [0.0, -8.8, 18.25], [4.21, -7.37, 19.48], [1.74, -5.87, 19.48], [-3.41, -8.77, 19.48], [-0.87, -7.37, 19.48], [-0.81, -10.27, 19.48], [1.67, -8.77, 19.48], [2.53, -7.34, 20.63], [-2.51, -7.31, 20.74], [-1.59, -11.37, 22.19], [-1.48, -8.77, 21.73], [3.49, -6.01, 21.87], [0.95, -7.43, 21.95], [3.39, -8.72, 21.96], [0.82, -10.2, 21.95], [-3.41, -11.16, 23.65], [0.25, -5.96, 23.25], [-2.82, -9.23, 23.98], [3.92, -8.63, 24.4], [-1.43, -11.12, 24.66], [1.21, -9.26, 24.34], [-0.65, -7.57, 24.2], [2.16, -6.31, 24.16], [-0.7, -9.53, 23.48], [0.76, -3.85, 50.63], [-6.46, -6.07, 50.64], [0.1, -4.23, 48.54], [-2.0, -3.49, 48.55], [-0.07, -2.38, 45.38], [-5.59, -7.53, 45.38], [-0.72, -2.76, 43.27], [-1.13, -4.95, 43.27], [0.77, -3.85, 40.09], [-6.44, -6.06, 40.09], [0.13, -4.23, 37.98], [-1.98, -3.49, 37.98], [-0.07, -2.38, 34.8], [-5.59, -7.53, 34.8], [-0.72, -2.76, 32.69], [-1.13, -4.95, 32.69], [0.73, -3.87, 29.52], [-6.49, -6.07, 29.52], [0.15, -4.25, 27.38], [-1.94, -3.46, 27.44], [-3.06, -6.05, 50.63], [-2.65, -3.87, 50.64], [-3.71, -6.43, 48.54], [-5.81, -5.69, 48.55], [-3.88, -4.58, 45.38], [-1.78, -5.33, 45.38], [-4.53, -4.96, 43.27], [-4.95, -7.15, 43.27], [-3.04, -6.05, 40.09], [-2.63, -3.86, 40.09], [-3.69, -6.43, 37.98], [-5.79, -5.69, 37.98], [-3.88, -4.58, 34.8], [-1.78, -5.33, 34.8], [-4.53, -4.96, 32.69], [-4.95, -7.15, 32.69], [-3.13, -6.11, 29.44], [-2.73, -3.92, 29.48], [-3.81, -6.46, 27.33], [-5.92, -5.71, 27.38], [2.45, -6.79, 50.63], [-4.77, -9.0, 50.64], [1.8, -7.17, 48.54], [-0.3, -6.42, 48.55], [1.62, -5.32, 45.38], [-3.9, -10.46, 45.38], [0.97, -5.69, 43.27], [0.56, -7.89, 43.27], [2.47, -6.79, 40.09], [-4.74, -9.0, 40.09], [1.82, -7.16, 37.98], [-0.29, -6.42, 37.98], [1.62, -5.32, 34.8], [-3.9, -10.46, 34.8], [0.97, -5.69, 32.69], [0.56, -7.89, 32.69], [2.4, -6.8, 29.46], [-4.78, -9.01, 29.43], [1.75, -7.2, 27.35], [-0.35, -6.44, 27.37], [-1.36, -8.99, 50.63], [-0.96, -6.8, 50.64], [-2.01, -9.37, 48.54], [-4.12, -8.62, 48.55], [-2.19, -7.52, 45.38], [-0.08, -8.26, 45.38], [-2.84, -7.89, 43.27], [-3.25, -10.09, 43.27], [-1.34, -8.99, 40.09], [-0.93, -6.79, 40.09], [-1.99, -9.36, 37.98], [-4.1, -8.62, 37.98], [-2.19, -7.52, 34.8], [-0.08, -8.26, 34.8], [-2.84, -7.89, 32.69], [-3.25, -10.09, 32.69], [-1.42, -9.01, 29.48], [-1.0, -6.81, 29.49], [-2.03, -9.37, 27.34], [-4.16, -8.67, 27.28], [-0.94, -0.92, 50.63], [-3.08, -11.94, 50.64], [-1.59, -1.3, 48.54], [1.39, -9.36, 48.55], [3.32, -8.25, 45.38], [-7.29, -4.59, 45.38], [2.67, -8.63, 43.27], [-2.83, -2.02, 43.27], [-0.92, -0.92, 40.09], [-3.05, -11.93, 40.09], [-1.57, -1.29, 37.98], [1.41, -9.36, 37.98], [3.32, -8.25, 34.8], [-7.29, -4.59, 34.8], [2.67, -8.63, 32.69], [-2.83, -2.02, 32.69], [-0.99, -0.94, 29.51], [-3.12, -11.94, 29.47], [-1.62, -1.24, 27.37], [1.32, -9.39, 27.39], [-4.75, -3.12, 50.63], [0.74, -9.73, 50.64], [-5.4, -3.5, 48.54], [-2.42, -11.56, 48.55], [-0.5, -10.45, 45.38], [-3.47, -2.39, 45.38], [-1.14, -10.83, 43.27], [-6.64, -4.22, 43.27], [-4.73, -3.12, 40.09], [0.76, -9.73, 40.09], [-5.38, -3.49, 37.98], [-2.4, -11.56, 37.98], [-0.5, -10.45, 34.8], [-3.47, -2.39, 34.8], [-1.14, -10.83, 32.69], [-6.64, -4.22, 32.69], [-4.83, -3.15, 29.52], [0.69, -9.75, 29.52], [-5.45, -3.52, 27.41], [-2.47, -11.56, 27.35]], "largest_force_eV_per_A": 0.19}, "notes_on_the_results": {"warnings": ["InF₃'s bare levels, and so the dipole, are those of its partly filled plane, and may be far from a real surface's. So may the line-up, where the crystals hardly bond.", "r²SCAN all but closes P's gap, so its edges are less sure.", "The joined cell has rearranged, moving an atom of In in InF₃ by 2.4 Å, and another search could end elsewhere.", "Alone, the slab of InF₃ has rearranged, moving an atom of In by 2.2 Å. Its bare levels are that slab's, and the work is measured against it.", "The calculated cell of InF₃ differs in shape from its measured one by over 5%, so the fit and the strains may not be the real crystal's."]}, "run_times": ["structure search with the learned potential PET-MAD and D3 (248 atoms): 736 s on 16 vCPUs (Intel Xeon).", "r²SCAN+rVV10 potentials and edges of a bulk crystal in our DFT code, 2 runs (4 to 8 atoms): 6 to 10 s each on 16 vCPUs (AMD EPYC).", "HSE06 band edges of a bulk crystal in our DFT code, 2 runs (4 to 8 atoms): 7 to 8 s each on 16 vCPUs (AMD EPYC, Intel Xeon).", "r²SCAN+rVV10 relaxation of a slab in our DFT code, 3 runs (120 to 248 atoms): 72 to 1,267 s each on 16 vCPUs (AMD EPYC).", "r²SCAN+rVV10 single point of a slab in our DFT code, 3 runs (120 to 248 atoms): 56 to 360 s each on 16 vCPUs (AMD EPYC)."]}